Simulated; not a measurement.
{"formula": "Er2S3", "space_group": "Pnma", "property": "lattice thermal conductivity", "of": {"temperature_K": 600}, "method": {"name": "the phonons' Boltzmann equation with three-phonon, four-phonon and isotope scattering, and wave-like tunnelling between branches, on forces from r²SCAN", "program": "Our DFT code, phono3py 4.13 and FourPhonon 1.3, with our own scripts for the force constants", "known_error": "In our test of r²SCAN near 300 K on 7 crystals with such strongly damped phonons, it was typically a factor of 1.4 from the measured value, and mostly too low."}, "notes": ["The conductivity is a mean over directions, for the perfect lattice as it is at 0 K, whether or not that survives to this temperature.", "The force constants were fitted to the forces in 70 randomly displaced supercells, with Born charges found by perturbation theory in our DFT code with r²SCAN.", "The strongest bonds set the cubic forces' share, which says little of a loosely held atom.", "The carriers' medians are weighted by the heat that each mode carries, and that of the free path needn't be the product of the other two. These medians follow whichever modes still carry the heat, so more scattering can raise them.", "Branches are counted from the lowest at each wavevector.", "The phonons' mesh has 325 wavevectors, and a listed mode's share of the heat is that of all its equivalent wavevectors together. The modes nearest Γ also stand for the longer waves that the mesh misses, so their shares, and those of the lowest frequencies, depend on the mesh.", "Tunnelling between branches is in the conductivity, and is left out of the shares of the heat and of the medians.", "The 4f levels of Er, which scatter phonons and hold heat in a real crystal, are left out.", "An element's sites are numbered in the order in which the structure lists them.", "Wavevectors q are in the reciprocal axes of the conventional cell.", "Our tests of these vibrations against measurement had no crystal with a partly filled 4f shell in the core.", "The remaining notes are on the crystal's structure and ground state.", "A real form can lie above another if it is made at high pressure or temperature. DFT can also misrank two forms, as r²SCAN puts rutile above anatase, and hcp Co above bcc.", "Er is calculated as trivalent, with its 4f electrons held in the core, so their moment and levels are left out. Its PAW file is pslibrary's, regenerated with an added f projector that was set by agreement with VASP."], "caution": "Some of these results are doubtful; see the notes after them.", "structure": {"cell": {"a": 10.512, "b": 3.818, "c": 10.408}, "sites": [["Er", "4c", 0.0105, 0.25, 0.1868], ["Er", "4c", 0.1917, 0.25, 0.5039], ["S", "4c", 0.1187, 0.25, 0.9443], ["S", "4c", 0.2733, 0.25, 0.1944], ["S", "4c", 0.4538, 0.25, 0.8729]], "relaxed_in": "r²SCAN", "starting_structure": "a calculated one from the Materials Project"}, "values": {"conductivity_W_per_m_K": 1.8, "conductivity_by_axis_W_per_m_K": {"a": 1.5, "b": 2.2, "c": 1.5}, "isotopically_pure_conductivity_W_per_m_K": 1.8, "conductivity_in_100_nm_grains_W_per_m_K": 1.5, "conductivity_by_axis_within_one_100_nm_grain_W_per_m_K": {"a": 1.3, "b": 1.8, "c": 1.2}, "frequency_below_which_heat_is_carried_in_100_nm_grains_cm-1": {"50%": 61, "90%": 128}, "percent_of_heat_by_the_lowest_three_branches_in_100_nm_grains": 45, "lattice_thermal_diffusivity_mm2_per_s": 0.9, "isochoric_heat_capacity_MJ_per_m3_K": 1.94, "heat_carriers": {"median_free_path_nm": 11, "median_speed_km_per_s": 2.2, "median_lifetime_ps": 5.0, "percent_of_heat_capacity_that_carries_half_the_heat": 1.2}, "frequency_below_which_heat_is_carried_cm-1": {"50%": 51, "90%": 119}, "percent_of_heat_by_frequency_cm-1": {"0 to 40": 37, "40 to 60": 20, "60 to 80": 16, "80 to 100": 10, "100 to 120": 7, "120 to 140": 4, "140 to 160": 1, "over 160": 4}, "percent_of_heat_by_branch": {"1": 18, "2": 16, "3": 20, "4": 3, "5": 5, "6": 6, "7 to 60": 33}, "modes_that_carry_the_most_heat": [{"branch": 3, "at": "q = (0, 1/13, 0)", "equivalent_wavevectors": 2, "frequency_cm-1": 34, "speed_km_per_s": 4.9, "lifetime_ps": 23, "percent_of_heat": 4.4}, {"branch": 3, "at": "q = (0, 0, 1/5)", "equivalent_wavevectors": 2, "frequency_cm-1": 26, "speed_km_per_s": 4.0, "lifetime_ps": 30, "percent_of_heat": 3.7}, {"branch": 3, "at": "q = (1/5, 1/13, 0)", "equivalent_wavevectors": 4, "frequency_cm-1": 43, "speed_km_per_s": 4.5, "lifetime_ps": 8.9, "percent_of_heat": 2.4}, {"branch": 3, "at": "q = (1/5, 0, 0)", "equivalent_wavevectors": 2, "frequency_cm-1": 31, "speed_km_per_s": 4.8, "lifetime_ps": 14, "percent_of_heat": 2.3}, {"branch": 3, "at": "q = (0, 1/13, 1/5)", "equivalent_wavevectors": 4, "frequency_cm-1": 44, "speed_km_per_s": 4.5, "lifetime_ps": 8.0, "percent_of_heat": 2.2}, {"branch": 1, "at": "q = (0, 1/13, 1/5)", "equivalent_wavevectors": 4, "frequency_cm-1": 23, "speed_km_per_s": 2.4, "lifetime_ps": 24, "percent_of_heat": 1.9}, {"branch": 1, "at": "q = (1/5, 1/13, 1/5)", "equivalent_wavevectors": 8, "frequency_cm-1": 26, "speed_km_per_s": 2.3, "lifetime_ps": 13, "percent_of_heat": 1.6}, {"branch": 2, "at": "q = (1/5, 1/13, 1/5)", "equivalent_wavevectors": 8, "frequency_cm-1": 32, "speed_km_per_s": 2.6, "lifetime_ps": 9.3, "percent_of_heat": 1.5}], "heat_capacity_weighted_anharmonic_linewidth_percent_of_frequency": 4.1, "cubic_forces_at_classical_thermal_displacements_percent_of_harmonic": 21, "four_phonon_percent_of_heat_carrying_phonons_scattering": 10, "tunnelling_percent_of_conductivity": 16}, "ground_state": {"method": "r²SCAN", "program": "our DFT code", "energy_above_hull_meV_per_atom": 21, "magnetic_order_without_4f_moments": "none"}, "notes_on_the_results": {"notes": ["The conductivity would be 10% higher without four-phonon scattering, and unchanged in the relaxation-time approximation.", "Our own correction for the longest sound waves, which phono3py's mesh samples poorly, gives 11% of the conductivity.", "The grains' walls are taken to scatter every phonon. The conductivity in grains includes 0.28 W/(m K) of tunnelling, which was calculated again with the walls' scattering added to the modes' widths. The values by axis within one grain include tunnelling.", "Tunnelling isn't calculated again for the mean values without four-phonon scattering and with one isotope of each element, but is held at 0.28 W/(m K).", "By the fitted force constants, the lowest optical mode at Γ is 48 cm⁻¹, with 90% of its kinetic energy on Er (69% on Er2 and 20% on Er1) and 10% on S; and the lowest mode of the waves that double the cell, at q = (1/2, 0, 0), is 38 cm⁻¹, moving the atoms mostly along c, with 82% of its kinetic energy on Er (48% on Er2 and 34% on Er1) and 18% on S. Under 40 cm⁻¹ the fit can be off by tens of cm⁻¹, and can hide a weak instability. A mode can be low because its atoms are heavy, so these shares needn't show which atom is held most loosely.", "At 600 K its phonons are strongly damped. Heat then also shifts their frequencies, which is left out, and can change the value by a third or more.", "A separate calculation of its harmonic spectrum, by frozen waves, found no imaginary mode at its own wavevectors.", "The remaining notes are on the crystal's structure and ground state.", "The crystal lies 21 meV per atom above another structure of this formula, one built by analogy with a form of Tm₂S₃, in space group Ia-3.", "At its size, the gap in r²SCAN is typically 20 to 40% too narrow, by our tests, and can be under half the real one."]}, "run_times": {"this_property": ["Drawing of randomly displaced supercells: 1 s on 4 vCPUs (AMD EPYC).", "Our DFT code, r²SCAN single point, 74 runs: from 12 s (60 atoms, 2×2×2 k-mesh) to 88 s (100 atoms, 18 k-points) on 16 vCPUs (AMD EPYC), summing to 31 min.", "Our DFT code, r²SCAN DFPT permittivity and Born charges with their ground state (20 atoms, 72 k-points, 504-point k-mesh for the field's response in a reduced basis): 5.0 min on 16 vCPUs (AMD EPYC).", "phono3py and FourPhonon, phonon Boltzmann transport with three-phonon scattering and randomly sampled four-phonon processes, after a fit of force constants to given forces (20 atoms, 325 three-phonon q-points): 3.6 min on 16 vCPUs (Intel Xeon).", "Together these used 11 vCPU-hours."]}}